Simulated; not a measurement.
{"film": "amorphous In–Zn oxide (In:Zn = 1:3)", "defect": "one H in an oxygen vacancy", "method": "Plane-wave PAW DFT in VASP 6.6.1, with the potentials In_d, Ga_d_GW, Zn, O and H, at 450 eV, in a periodic amorphous cell of about 72 metal atoms, made self-consistent at the one k-point (¼, ¼, ¼). Each run begins with a rough one in PBEsol, which in a charged cell gives a BRMIX warning, as it starts from neutral atoms. Every run is a single point at a structure that r²SCAN relaxed in our DFT code, in a cell that a learned potential had quenched. A defect's structure is a minimum from a search about one site. It needn't be the lowest there, nor its charge the stable one. The cell has one defect for about 100 O, and a uniform background cancels any charge. Its O are matched to the perfect film's by the least movement, which also names any vacant site, and a distance from the defect is from the nearest of that site and its H. r²SCAN and LAK are meta-GGAs, and HSE06 is a screened hybrid. A quadrupole coupling, as NMR sees it, is C_Q = eQV_zz/h, where V_zz is the largest principal value in size of the electric field gradient at the nucleus, with the atoms at rest and no spin. η is that tensor's asymmetry, from 0 to 1, and near 1 the sign of C_Q means little. Q is 2.85783 for ²H, −25.58 for ¹⁷O, 772 for ¹¹⁵In, 107 for ⁷¹Ga and 122 for ⁶⁷Zn, in mb (Pyykkö, Mol. Phys. 116, 1328, 2018), the last good to 8%. The cores are frozen, so their polarisation is left out. The atoms described are any H, any hydroxyl's O, the nearest metal to any H on metal and, where electrons are trapped, the nearby metal or pair of metals whose spheres gain most s electrons in r²SCAN. Beside an H, those must also match the metals that hold the electrons in our DFT code. If that leaves no O or no metal, the most changed one is added, which is that within 4 Å whose 1s level the defect moves most, up or down. In, Ga and Zn count as bonded to O within 2.65, 2.35 and 2.5 Å, and to H within 2.45, 2.2 and 2.25, and H to O within 1.3.", "film's_making": "The film is modelled by 7 cubic, periodic and stoichiometric cells of 153 atoms, with no surface and no hydrogen of their own. A learned potential cooled each from a melt, at 30 K/ps from 1,900 to 700 K, at no pressure. Most compositions were cooled more slowly, but those like this one then tend to crystallise. 3 more of this film's cells were dropped for beginning to crystallise. r²SCAN relaxed the cells to zero pressure, though a cube keeps a shear stress of about 1 GPa, and aged them: it put a vacancy (neutral, and +2) or a proton at each O, or a hydride beside each metal atom, relaxed, undid that and relaxed again, and kept any form that was over 0.04 eV lower with no O–O or metal–metal bond. A wider search can still find lower ones. A sputtered or ALD film isn't made so, and its structure may differ.", "known_errors": "Against PySCF's r²SCAN with all electrons in 11 small molecules, the gradients at In, Ga and Zn were on average 10 to 12% too small with the usual potentials, and 2 to 4% with semicore ones, which free the next s and p shells. With either they were about 4% too small at O, and 3% too large at H. In four cells of amorphous InGaZnO₄, semicore potentials raised In's by 10%, Ga's by 9% and Zn's by 4%. No value here is corrected for that. In five defects' cells with the usual potentials, a cutoff of 600 eV or four k-points moved an element's in r²SCAN by under 1% on average. No larger cell was tried, and no second code has repeated a film.", "lab_check": "Against seven measured couplings of Zn, Ga and O in crystalline oxides and hydroxides, r²SCAN's median miss was 20%, which misses our bar of 15%, LAK's 20% and HSE06's 18%. r²SCAN's were 20 to 26% too small at three Ga, 43% at the one Zn, and up to 17% too large at three O. With semicore potentials, which we tried afterwards, its median miss was 18%. We found none at In or H, or in a film.", "series": "Quadrupole couplings: single H atoms in oxygen vacancies in amorphous In–Zn oxide (In:Zn = 1:3)", "cell": {"name": "cell 6, site 74", "atoms_with_no_defect": "In18 Zn54 O81", "side_Å": 12.46, "film's_density_g/cm³": 6.03}, "charge": "+1", "hydrogen_is": "H on metal", "metals_about_the_vacant_site_in_the_perfect_film": "In2Zn2", "atoms_within_4_Å_of_the_defect_or_described_below,_by_their_numbers_in_this_cell,_xyz_in_Å": "the vacant site: -0.22 -0.46 0.07; H 152: 0.00 0.00 0.00; Zn 45: -0.31 0.69 1.53; Zn 68: 1.64 0.19 -0.81; In 9: 0.44 -2.73 0.20; In 12: -2.57 -0.87 0.41; O 138: 2.25 -1.31 0.33; O 92: -1.75 -2.75 0.54; O 123: -2.44 -0.53 -1.68; O 104: -2.23 0.62 1.78; O 121: 0.39 2.48 1.62; Zn 51: 1.94 -1.03 2.26; O 150: 0.34 -2.89 -1.85; O 127: 0.60 -2.54 2.31; Zn 65: -1.29 -1.93 -2.56; O 78: 2.60 1.89 -0.58; O 133: 0.59 0.09 3.23; O 84: 1.91 0.41 -2.71; Zn 21: 1.45 3.24 0.15; Zn 48: -2.22 1.19 -2.52", "nuclei": [{"nucleus": "²H of atom 152", "is": "an H on metal", "neighbours_(and_how_many_O_each_metal_has)": "Zn at 1.70 Å (3 O), Zn at 1.84 Å (3 O); nearest O at 2.62 and 2.92 Å", "C_Q_MHz": {"r²SCAN": 0.041, "LAK": 0.042, "HSE06": 0.043}, "η": {"r²SCAN": 0.5, "LAK": 0.5, "HSE06": 0.5}}, {"nucleus": "¹⁷O of atom 138", "is": "the most changed O within 4 Å", "neighbours_(and_how_many_O_each_metal_has)": "Zn at 1.97 Å (4 O), Zn at 1.98 Å (3 O), Zn at 2.07 Å (4 O), In at 2.31 Å (5 O)", "from_the_defect_Å": 2.62, "in_the_perfect_film": "Zn at 1.96 Å (4 O), Zn at 2.00 Å (4 O), Zn at 2.01 Å (4 O), In at 2.37 Å (6 O)", "moved_from_there_Å": 0.13, "in_the_perfect_film_in_r²SCAN": {"C_Q_MHz": -1.89, "η": 0.57}, "C_Q_MHz": {"r²SCAN": 1.83, "LAK": 1.72, "HSE06": 1.91}, "η": {"r²SCAN": 0.64, "LAK": 0.68, "HSE06": 0.58}}, {"nucleus": "⁶⁷Zn of atom 45", "is": "the nearest metal to an H on metal", "neighbours": "O at 1.92, 1.94 and 2.01 Å; H at 1.70 Å; nearest metal Zn at 2.70 Å", "from_the_defect_Å": 1.7, "in_the_perfect_film": "O at 1.94, 1.94, 1.98 and 1.99 Å; nearest metal Zn at 2.67 Å", "moved_from_there_Å": 0.21, "in_the_perfect_film_in_r²SCAN": {"C_Q_MHz": -12.0, "η": 0.28}, "C_Q_MHz": {"r²SCAN": -11.2, "LAK": -11.3, "HSE06": -11.3}, "η": {"r²SCAN": 0.48, "LAK": 0.52, "HSE06": 0.5}}], "other_atoms_within_4_Å": {"columns": "the atom (and its neighbours), its distance from the defect in Å, C_Q in MHz in the perfect film in r²SCAN, the same here in r²SCAN, LAK and HSE06, and η here in r²SCAN", "rows": ["Zn 68 (3 O and 1 H, was 4 O) 1.84 -18.5 21.9 22.1 22.4 0.94", "In 9 (5 O, was 6 O) 2.37 239 -308 -307 -327 0.88", "In 12 (4 O, was 5 O) 2.41 92 188 185 199 0.61", "O 92 (In3, was In4) 2.80 1.97 4.34 4.09 4.60 0.34", "O 123 (InZn3) 2.83 1.73 1.80 1.62 1.91 0.57", "O 104 (InZn3) 2.85 -2.15 -3.21 -3.00 -3.46 0.55", "O 121 (Zn4) 2.98 1.93 1.79 1.68 1.87 0.78", "Zn 51 (4 O) 3.13 -20.5 -19.2 -19.6 -20.2 0.79", "O 150 (In2Zn2) 3.14 3.58 3.87 3.58 4.04 0.63", "O 127 (InZn3) 3.16 1.93 2.33 2.23 2.42 0.85", "Zn 65 (4 O) 3.19 25.0 22.3 22.8 22.6 0.41", "O 78 (Zn4) 3.26 -1.49 -1.59 -1.56 -1.61 0.19", "O 133 (Zn4) 3.29 -2.43 -2.53 -2.48 -2.58 0.56", "O 84 (InZn3) 3.34 -2.46 -2.64 -2.49 -2.78 0.39", "Zn 21 (4 O) 3.55 12.1 12.1 12.3 12.4 0.77", "Zn 48 (4 O) 3.56 -19.0 -17.6 -17.8 -18.4 0.37"]}, "run_times": ["r²SCAN ground state, with core levels and field gradients, in VASP, 2 runs (153 atoms): 470 to 536 s each on 16 vCPUs (Intel Xeon).", "LAK ground state, with core levels and field gradients, in VASP (153 atoms): 697 s on 16 vCPUs (AMD EPYC).", "HSE06 ground state, with core levels and field gradients, in VASP (153 atoms): 1,479 s on 16 vCPUs (Intel Xeon)."]}